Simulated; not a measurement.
{"formula": "Ca2Fe2O5", "space_group": "Pnma", "property": "relaxed structure and formation energy", "method": {"name": "r²SCAN+U (U = 2.5 eV on Fe)", "program": "dft", "known_error": "On oxides and halides with a U in our tests, it missed measured formation enthalpies by 0.03 eV per atom and volumes by 1% on average. Its competing phases and elements may have used one too. Put on one zero, their energies agreed within 0.13 meV per atom in nine of ten, but about one magnetic run in fifty ended in another state."}, "notes": ["A learned potential took the relaxation's first steps, and DFT finished it. No distortion of lower symmetry was looked for, except any that an order of spins or orbitals brings, so the crystal may be unstable against one.", "The hull is built from a list of measured and predicted phases of these elements, in the same method. Most of those were relaxed by a learned potential and then loosely by DFT, which in a few left the potential's cell as it was.", "The energies of the metals with a U, and of O₂, F₂ and Cl₂, each have a shift that is fitted to measured formation enthalpies.", "A label such as Fe1 counts that element's sites, in the structure's order.", "The formation energy is relative to fcc Ca, Fe's fitted energy and O₂'s fitted energy.", "In our tests on oxides, the gap in r²SCAN with a U missed measured ones by 0.5 eV on average, and was about as often too wide as too narrow.", "r²SCAN+U can choose the wrong magnetic order, or give one to a crystal that really has none."], "values": {"formation_energy_eV_per_atom": -2.452, "energy_above_hull_meV_per_atom": 0, "band_gap_eV": 2.21, "gap_is_direct": false, "least_direct_gap_eV": 2.32, "density_g_per_cm3": 4.03, "volume_Å3_per_atom": 12.44, "magnetic_order": "antiferromagnetic", "kind_of_order_is_decided_in_this_method": true, "net_moment_μB_per_formula_unit": 0.0, "dimensions_of_bonding": 3, "is_polar": false, "nearest_neighbours_Å": {"Fe–O": 1.85, "Ca–O": 2.32}, "neighbours": {"Ca": "7 O (6 at 2.32 to 2.49 and 1 at 2.84 Å) [1 more O at 3.09 Å]", "Fe1": "6 O (2 at 1.97, 2 at 1.98 and 2 at 2.12 Å) [FeO₆ octahedron, angles 87 to 93°]", "Fe2": "4 O (2 at 1.85 and 2 at 1.92 Å) [FeO₄ tetrahedron, angles 105 to 121°]", "O1": "2 Fe at 1.92 Å (127° apart) and 2 Ca at 2.35 Å", "O2": "2 Fe at 1.85 and 2.12 Å and 2 Ca at 2.32 and 2.47 Å", "O3": "2 Fe at 1.97 and 1.98 Å (162° apart) and 4 Ca (3 at 2.38 to 2.49 and 1 at 2.84 Å)"}, "shortest_distances_of_other_pairs_Å": {"Ca–Fe": 3.03, "Ca–Ca": 3.21, "Fe–Fe": 3.43}, "lowest_mixture_of_other_formulas": [{"formula": "CaFe2O4", "space_group": "Pnma", "share_of_atoms": 0.778, "formation_energy_eV_per_atom": -2.192, "structure_is_from": "the Materials Project"}, {"formula": "CaO", "space_group": "Fm-3m", "share_of_atoms": 0.222, "formation_energy_eV_per_atom": -3.293, "structure_is_from": "the Materials Project"}], "energy_above_that_mixture_meV_per_atom": -15}, "measured": ["Measured at 300 K: a = 5.425 Å, b = 14.784 Å and c = 5.593 Å (Kagomiya et al., Physical Chemistry Chemical Physics, 2017; COD 7229416). The relaxed volume is 0.2% smaller. In the measured cell, the relaxed fractional coordinates put every atom within 0.08 Å of its measured place.", "The measured magnetic order is antiferromagnetic, in a G-type pattern (quoted by Hung et al., Scientific Reports, 2020).", "The measured heat capacity is 21.43 J/(K·mol of atoms), at 298 K (assessed by Robie and Hemingway, U.S. Geological Survey Bulletin 2131, 1995).", "The measured standard entropy is 20.98 J/(K·mol of atoms), at 298 K (assessed by Robie and Hemingway, U.S. Geological Survey Bulletin 2131, 1995).", "A real order can be non-collinear, or repeat over a longer distance than any of the few arrangements that are calculated.", "Measured: density 3.98 g/cm³.", "Measured: density 4.03 g/cm³ (srebrodolskite, calculated from X-ray cell).", "Measured: density 4 g/cm³.", "Measured: formation enthalpy -2133.8 kJ/mol (298 K).", "Measured: formation enthalpy -2130.1 kJ/mol (298 K).", "Measured: formation enthalpy -2140 kJ/mol (298 K, thermochemical tables).", "Measured: volume 12.40 Å³/atom (diffraction)."], "structure": {"cell": {"a": 5.449, "b": 14.69, "c": 5.594}, "sites": [["Ca", "8d", 0.0282, 0.1083, 0.4785], ["Fe", "4a", 0, 0, 0], ["Fe", "4c", 0.054, 0.25, 0.9361], ["O", "4c", 0.4002, 0.25, 0.8723], ["O", "8d", 0.0299, 0.6406, 0.9229], ["O", "8d", 0.2285, 0.5179, 0.2714]], "relaxed_in": "r²SCAN+U (U = 2.5 eV on Fe)", "before_relaxation": {"source": "a measured one from the Crystallography Open Database", "space_group": "Pnma", "cell": {"a": 5.425, "b": 14.784, "c": 5.593}, "sites": [["Ca", "8d", 0.0184, 0.1079, 0.4769], ["Fe", "4a", 0, 0, 0], ["Fe", "4c", 0.0538, 0.25, 0.9346], ["O", "4c", 0.4035, 0.25, 0.8797], ["O", "8d", 0.0267, 0.641, 0.9226], ["O", "8d", 0.2371, 0.5162, 0.2625]]}}, "notes_on_the_results": {"notes": ["Through its 7 O, Ca shares faces with 1 Ca and 2 Fe, edges with 2 Ca and 2 Fe, and corners with 7 Ca and 4 Fe. Through its 6 O, Fe1 shares faces with 4 Ca, edges with 4 Ca, and corners with 6 Fe (Fe–O–Fe 138 to 162°). Through its 4 O, Fe2 shares corners with 8 Ca and 4 Fe (Fe–O–Fe 127 to 138°).", "Another structure of this formula, one from the Materials Project in space group Ima2, lies 1 meV per atom above the crystal, which counts as a tie, and has nearly the same volume.", "The relaxed crystal is itself among the listed phases, one from the Materials Project, and the Materials Project or the COD lists a sample in its space group.", "Occupations of the d shells' natural orbitals, out of 1 for each spin, with U = 2.5 eV on Fe: Fe1, majority 1.00 × 3, 0.98 × 2 and minority 0.30, 0.25, 0.11, 0.10 × 2; Fe2, majority 1.00 × 2, 0.99 × 3 and minority 0.24, 0.23, 0.21, 0.14, 0.12.", "The band gap is indirect, from the zone-boundary point k = (0, 0, 0.5) to the zone-boundary point k = (0.5, 0, 0). The least direct gap lies at the zone-boundary point k = (0, 0, 0.5). Here k is in the reciprocal axes of the conventional cell."]}, "run_times": {"relaxation_and_ground_state": ["The learned potential PET-OMat, first guess at the structure, which DFT may not use (36 atoms): 10 s on 4 vCPUs (AMD EPYC).", "r²SCAN+U single point, 4 runs (36 atoms): from 32 s (50 k-points, light settings) to 49 s (24 k-points, spin-polarised) on 4 vCPUs (AMD EPYC), summing to 2.5 min.", "r²SCAN+U single point, 41 runs (spin-polarised): from 15 s (36 atoms, 50 k-points, light settings) to 64 s (72 atoms, 32 k-points, light settings) on 16 vCPUs (AMD EPYC), summing to 22 min.", "r²SCAN+U search for the lowest filling of the orbitals (36 atoms, 9 k-points, spin-polarised, light settings): 71 s on 4 vCPUs (AMD EPYC).", "r²SCAN+U relaxation, 2 runs (36 atoms, spin-polarised): 26 s (18 k-points, 6 steps) and 40 s (50 k-points, 5 steps) on 16 vCPUs (AMD EPYC).", "r²SCAN+U single point with band energies, 3 runs (36 atoms, 100 k-points, spin-polarised): from 39 s (bands at 21 k-points) to 56 s (bands at 64 k-points) on 16 vCPUs (AMD EPYC), summing to 2.3 min.", "Together these used 6.9 vCPU-hours."]}}